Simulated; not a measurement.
{"property": "capture of carriers at a defect's level", "host": "α-Al₂O₃", "formula": "Al2O3", "space_group": "R-3c", "defect": "an interstitial Pt", "symbol": "Pt_i", "level": "(-1/-2)", "method": "Every value is calculated by DFT, and not measured, in our plane-wave PAW DFT code. Each is under its method's name: the screened hybrid HSE06; DD-r²SCAN, which is r²SCAN with a share of 1/ε∞ = 0.322 of unscreened exact exchange; the middle-range hybrid HISS; or plain r²SCAN, whose gap is too narrow. The cell has 190 sites, on r²SCAN's lattice, with one mean-value k-point and smooth cutoffs centred on 510 eV (HSE06 and HISS) and 570 eV (DD-r²SCAN and r²SCAN). Each charge's start came from a search of many sites, shapes and spins in r²SCAN and HSE06. HSE06 relaxed those starts. To find two states that a downhill path joins, one charge's structure is then given the other charge and relaxed. Each method relaxed both states at those spins, and followed each along the line through the minima, with closed shells kept unpolarised. Lower electronic states were searched for at both minima's structures, and not at the other points. The points take a looser SCF tolerance than the default, which moved a test's energy by under 0.2 meV. Where the carrier leaves its orbital on the defect, the difference of the two curves is extended as a straight line. Levels have Kumagai and Oba's correction (Phys. Rev. B 89, 195205), and count from that method's own band edges. The ions beyond the cell are added, as a second vibration that a point charge displaces, to the relaxation energies, Huang–Rhys factors, light, barriers and cross-sections. Cross-sections follow Alkauskas, Yan and Van de Walle (Phys. Rev. B 90, 075202), on each method's anharmonic curves. All take HSE06's electron–phonon coupling with the bands within 26 meV of the edge, uncorrected for the cell's charge, and a point charge's Sommerfeld factor at HSE06's harmonic mean mass. That analysis is by our own code. There is no spin–orbit coupling, dispersion term, vibrational entropy or narrowing of the gap by vibrations.", "lab_check": {"result": "This kind missed most of the marks that were set before it was compared with measurements. Only its levels passed. The figures are HSE06's, mostly for Si, Ge and GaN, and no gate oxide or silicon nitride was checked.", "levels": "Passed in HSE06 and DD-r²SCAN, and missed in the other two. 55 of 57 were found, and missed by 0.13 eV on average (10% of the gap), and by up to 0.67. DD-r²SCAN's missed by 0.13, HISS's by 0.18 and r²SCAN's by 0.28. Differences within a host missed by 0.14 eV, which is 90% of their mean size, though those over 0.2 eV had the right sign in 93% of pairs. The only three in oxides (Ga₂O₃ and ZnO) were all about 0.4 eV too shallow (34 to 71% of their depth). HSE06's gaps of GaN and AlN are 8% too narrow, and the other hybrids' 5 to 16% too wide. Oxides' gaps may be further off.", "relaxation_energies": "Missed. 20 were too large by 0.17 eV on average (53% of the measured mean), as an offset and not a factor, and the other hybrids' were larger still. In GaN about 0.07 eV of that comes from how the measured ones are defined. Changes within a host were good to 28%, and those over 0.1 eV had the right sign in 96% of pairs. Ten phonon energies were 37% too low, largely as they leave out the ions beyond the cell.", "light": "Missed. All 16 energies were too low, by 0.45 eV on average (17%; DD-r²SCAN's missed by 12% and HISS's by 11%) and by up to 1.3 in ZnO, though changes over 0.2 eV within a host all had the right sign. Ten widths in GaN were within 11% on average, but their order was unreliable.", "cross_sections": "Missed badly. 30 of 44 got a value. The 16 that release under three times their relaxation energy were off by a median factor of 10, and by up to 10⁵. The other 14 were off by a median factor of about 6,000, and by up to 10¹⁰ or more, nearly all too low, as were all 7 at attractive centres.", "barriers": "Missed. The cross-sections' own had a value for only 11, which missed by 0.02 eV on average, or as much as their size. Of the 16 classical barriers on the curves, 8 were under 0.1 eV, and the rest were 0.12 to 2.3 eV. So a high barrier or a small cross-section here doesn't show that the real capture is slow."}, "known_error": "A random sample, of 69 levels of 25 defects, was repeated in HSE06 in a cell about twice as large, at one k-point. In gaps over 2 eV the levels moved by 0.3% of the gap on average, the relaxation energies by 1.5% of their mean and the barriers by 5% of theirs. In narrower gaps those were 1.3%, 7% and 27%, the last mostly in a few cases. Cross-sections typically moved under twofold, but at worst by over 10⁵ (in Ge). By the later, fuller set of those repeats, about one in nine distances between the minima, and one in seven Huang–Rhys factors, moved by 10% or more. Searching 26 crossings in all coordinates changed their barriers by about 20% of their mean, and lowered 5 by over 0.1 eV. In a small cell, VASP's HSE06 repeated 172 sums of the two relaxation energies to 0.3% of their mean in the wider gaps, and to 0.5% in the narrower. In one more it ended in another electronic state, and was 55% higher. A barrier that rests on an extended curve is rough. Searching 47 defects again, with three times the random moves, found a state that was over 0.1 eV lower at 5 of their 154 stable charges (3%), all in oxides.", "definitions": "Q is the mass-weighted distance along the straight line from the higher charge's minimum (x = 0) to the lower's (x = 1). A charge's relaxation energy is its energy at the other's structure above its own minimum. Its phonon energy is from the cell's curvature along Q about that minimum, and its Huang–Rhys factor counts the phonons in its relaxation. A barrier on the curves is the least classical energy at which the two states meet, with the carrier at its band's edge. Tunnelling or a crossing off the line can make a real activation energy far lower, and a repulsive centre's field adds to it. Marcus's is (released − λ)²/4λ, for the mean relaxation energy λ, where the two are within twofold. A capture is inverted if it releases more than the final charge's relaxation energy. Light's energies are vertical ones, between the level and that band's edge. They're given where they lie in the gap and both charges keep the carrier on the defect, and don't show that it glows. A width is at half height, for a Gaussian. It takes one vibration along the line for all those in the cell, and so is narrower than they would give wherever soft and stiff ones both take part. A cross-section is for direct capture by many phonons alone, into one final structure, and is the coefficient over √(3kT/m), with the density-of-states mass. It leaves out capture through excited or hydrogen-like states, other vibrations, Auger capture and light, so a real one can be far larger. The carrier is taken to be in its band, though many oxides trap holes by themselves. A host's atom between the sites, with an empty site beside it, has sometimes just swung aside by about 1 Å, with its bonds whole. A small v is a vacancy.", "notes_with_values_in_HSE06_unless_they_name_another_method": ["Some of these results are doubtful; see the notes after them."], "band_gap_eV": {"HSE06": 8.11, "DD-r²SCAN": 10.15, "HISS": 9.45, "r²SCAN": 7.15}, "level_above_valence_band_eV": {"HSE06": 4.46, "DD-r²SCAN": 5.51, "HISS": 5.11, "r²SCAN": 3.71}, "distance_between_the_minima_u½Å": {"HSE06": 5.66, "DD-r²SCAN": 5.82, "HISS": 5.79, "r²SCAN": 5.53}, "longest_move_of_an_atom_Å": {"HSE06": 0.76, "DD-r²SCAN": 0.76, "HISS": 0.76, "r²SCAN": 0.75}, "part_of_each_relaxation_energy_from_ions_beyond_the_cell_eV": 0.39, "states": [{"charge": -1, "net_spin_μB": 1, "structure_in_HSE06": "One O lies between the sites, with 3 Al at 1.78 to 2.10 Å, 3 O at 2.16 to 2.29 Å and 1 Pt at 2.17 Å. One Pt lies 0.66 Å from a 4-fold site of O, with 6 O at 2.17 to 2.77 Å and 4 Al at 2.24 to 2.53 Å. Those two atoms are 2.17 Å apart. Of the host's other atoms, these have drawn apart: O–Al from 1.97 to 2.69 Å.", "relaxation_energy_eV": {"HSE06": 1.79, "DD-r²SCAN": 1.9, "HISS": 1.93, "r²SCAN": 1.71}, "phonon_energy_meV": {"HSE06": 34, "DD-r²SCAN": 35, "HISS": 35, "r²SCAN": 33}, "Huang_Rhys_factor": {"HSE06": 45.0, "DD-r²SCAN": 47.0, "HISS": 47.0, "r²SCAN": 43.0}}, {"charge": -2, "net_spin_μB": 0, "structure_in_HSE06": "One O lies between the sites, with 4 Al at 1.77 to 2.02 Å and 3 O at 2.16 to 2.30 Å. One O lies between the sites, with 4 Al at 1.82 to 1.90 Å and 4 O at 2.19 to 2.32 Å. One Pt lies 0.78 Å from a 4-fold site of O, with 5 Al at 2.22 to 2.80 Å and 6 O at 2.23 to 2.84 Å. A 4-fold site of O is empty, 1.11 Å from the O, 1.19 Å from the O and 2.67 Å from the Pt. Of the host's other atoms, these have drawn together: Al–Al from 3.22 to 2.63 Å. Of the host's other atoms, these have drawn apart: O–Al from 1.97 to 2.77 Å and Al–O from 1.97 to 2.59 Å.", "relaxation_energy_eV": {"HSE06": 2.47, "DD-r²SCAN": 2.62, "HISS": 2.63, "r²SCAN": 2.41}, "phonon_energy_meV": {"HSE06": 43, "DD-r²SCAN": 44, "HISS": 44, "r²SCAN": 43}, "Huang_Rhys_factor": {"HSE06": 52.0, "DD-r²SCAN": 54.0, "HISS": 55.0, "r²SCAN": 51.0}}], "electron_capture": {"reaction": "Pt_i(-1) + e⁻ → Pt_i(-2)", "centre": "repulsive", "energy_released_eV": {"HSE06": 3.65, "DD-r²SCAN": 4.64, "HISS": 4.33, "r²SCAN": 3.44}, "Marcus's_barrier_eV": {"HSE06": 0.27, "DD-r²SCAN": 0.62, "HISS": 0.46, "r²SCAN": 0.23}, "emitted_light_eV": {"HSE06": 1.18, "DD-r²SCAN": 2.01, "HISS": 1.71, "r²SCAN": 1.03}, "its_width_at_0_K_eV": {"HSE06": 0.62, "DD-r²SCAN": 0.63, "HISS": 0.63, "r²SCAN": 0.62}, "absorbed_light_that_frees_the_carrier_eV": {"HSE06": 5.44, "DD-r²SCAN": 6.54, "HISS": 6.26, "r²SCAN": 5.14}, "doubts_on_the_cross_section": "With the coupling at Pt_i(-1) instead, HSE06 gives 5.4e-20 cm².", "direct_multiphonon_cross_section_at_300_K_cm²": {"HSE06": 7e-19, "DD-r²SCAN": 4.8e-23, "HISS": 2.9e-21, "r²SCAN": 2.8e-18}, "its_range_among_the_hybrids_in_decades": 4.2, "in_HSE06": {"coupling_eV_per_u½Å": 0.037, "coupling_taken_at": "Pt_i(-2)", "Sommerfeld_factor_at_300_K": 0.011, "coefficient_at_300_K_cm³_per_s": 1.3e-11, "cross_section_cm²": {"150 K": 9.1e-20, "450 K": 2.7e-18}, "its_activation_energy_near_300_K_eV": 0.08}}, "hole_capture": {"reaction": "Pt_i(-2) + h⁺ → Pt_i(-1)", "centre": "attractive", "energy_released_eV": {"HSE06": 4.46, "DD-r²SCAN": 5.51, "HISS": 5.11, "r²SCAN": 3.71}, "barrier_on_the_curves_eV": {"HSE06": "over 2.5", "DD-r²SCAN": "over 2.5", "HISS": "over 2.5"}, "Marcus's_barrier_eV": {"HSE06": 0.64, "DD-r²SCAN": 1.16, "HISS": 0.88, "r²SCAN": 0.33}, "emitted_light_eV": {"HSE06": 2.67, "DD-r²SCAN": 3.61, "HISS": 3.18, "r²SCAN": 2.01}, "its_width_at_0_K_eV": {"HSE06": 0.53, "DD-r²SCAN": 0.53, "HISS": 0.53, "r²SCAN": 0.53}, "absorbed_light_that_frees_the_carrier_eV": {"HSE06": 6.93, "DD-r²SCAN": 8.13, "HISS": 7.74, "r²SCAN": 6.12}, "doubts_on_the_cross_section": "An attractive centre often captures much faster through its hydrogen-like states.", "direct_multiphonon_cross_section_at_300_K_cm²": {"HSE06": "under 1e-24", "DD-r²SCAN": "under 1e-24", "HISS": "under 1e-24", "r²SCAN": 3.4e-21}, "in_HSE06": {"coupling_eV_per_u½Å": 0.029, "coupling_taken_at": "Pt_i(-1)", "Sommerfeld_factor_at_300_K": 31.0}}, "agreement_between_methods": {"the_level_lies": {"in the gap's upper half": "HSE06, DD-r²SCAN, HISS and r²SCAN"}, "the_lower_barrier_on_the_curves_is": {"the electron's": "HSE06, DD-r²SCAN, HISS and r²SCAN"}, "the_electron's_capture_is": {"inverted": "HSE06, DD-r²SCAN, HISS and r²SCAN"}, "the_hole's_capture_is": {"inverted": "HSE06, DD-r²SCAN, HISS and r²SCAN"}, "range_of_λ_among_the_hybrids_as_percent_of_its_mean": 7}, "atoms_in_HSE06": {"orbital_that_takes_the_carrier": "By Löwdin's projections at x = 0.43 and one k-point, which can make like atoms differ, it has 40% on Pt1 (mostly d), 22% on O1 (mostly p), 8% on O6 (mostly p) and 5% on Al6 (mostly p), and 1% on the half of the atoms that is furthest from the defect.", "bonds_and_near_distances_that_change_most_Å_from_-1_to_-2": ["O3–Al8 2.961 → 2.020", "Al7–O1 2.713 → 1.889", "O1–Pt1 2.170 → 2.838", "Al3–O3 2.281 → 2.931", "Al7–O4 2.086 → 2.432", "Al8–O7 1.972 → 2.291"], "columns": "atom | place at x = 0, in Å from the defect's middle | move to x = 1, in Å | moments at x = 0 and 1, in μB | Bader charges likewise", "nearest_atoms": ["O1 | -0.31 -0.74 0.73 | 0.05 -0.76 0.07 | 0.21 0.00 | -1.47 -1.72", "Pt1 | 0.31 0.74 -0.73 | 0.05 -0.01 -0.11 | 0.46 0.00 | -1.12 -1.66", "Al1 | -1.04 -1.10 -0.85 | 0.03 0.08 0.06 | 0.01 0.00 | 2.54 2.52", "Al2 | -0.73 -0.49 2.49 | -0.01 -0.15 -0.06 | 0.01 0.00 | 2.59 2.59", "Al3 | 1.48 -1.77 1.07 | 0.05 -0.05 0.09 | 0.00 0.00 | 2.59 2.58", "O2 | 1.20 -0.30 2.21 | -0.12 0.03 -0.08 | 0.00 0.00 | -1.73 -1.74", "O3 | 0.10 -2.41 -0.63 | -0.24 -0.10 -0.52 | 0.00 0.00 | -1.72 -1.72", "Al4 | 1.81 0.95 0.91 | -0.07 0.00 -0.04 | 0.01 0.00 | 2.54 2.53", "Al5 | -1.00 2.31 -1.73 | 0.02 0.00 -0.01 | 0.04 0.00 | 2.55 2.55", "O4 | -1.68 -2.10 1.97 | -0.22 0.05 0.25 | 0.02 0.00 | -1.71 -1.71", "O5 | 0.71 -0.59 -2.59 | 0.03 0.04 -0.05 | 0.00 0.00 | -1.64 -1.62", "O6 | 0.81 2.41 -2.52 | 0.02 0.05 -0.04 | 0.10 0.00 | -1.69 -1.70", "Al6 | -0.74 2.27 0.99 | 0.04 -0.07 -0.04 | 0.03 0.00 | 2.54 2.53", "Al7 | -0.82 -3.40 0.58 | 0.08 0.10 -0.09 | 0.00 0.00 | 2.59 2.59", "Al8 | -0.82 -3.25 -3.31 | 0.10 0.14 0.33 | 0.00 0.00 | 2.59 2.59", "O7 | -2.29 -3.24 -4.62 | -0.02 0.02 0.00 | 0.00 0.00 | -1.73 -1.72"]}, "curves_in_HSE06": {"columns": "x | Q in u½Å | the cell's energy in eV above its own minimum, of Pt_i(-1) | of Pt_i(-2). Brackets mark a point that the curve leaves out, as one charge's electrons are changing their state there or before it, and a dash one that wasn't obtained.", "points": ["-0.60 | -3.42 | 2.639 | 6.566", "-0.47 | -2.66 | 1.437 | 5.059", "-0.33 | -1.88 | 0.636 | 3.858", "-0.20 | -1.15 | 0.213 | 3.012", "0.00 | 0.00 | 0.000 | 2.074", "0.14 | 0.81 | 0.075 | 1.615", "0.29 | 1.62 | 0.257 | 1.251", "0.43 | 2.43 | 0.487 | 0.934", "0.57 | 3.23 | 0.723 | 0.633", "0.71 | 4.04 | 0.937 | 0.346", "0.86 | 4.85 | 1.139 | 0.107", "1.00 | 5.66 | 1.394 | 0.000", "1.17 | 6.64 | 1.999 | 0.260", "1.25 | 7.09 | 2.509 | 0.637", "1.35 | 7.66 | 3.473 | 1.453", "1.44 | 8.16 | 4.805 | 2.665"]}, "host_crystal": {"primitive_cell_Å": ["-4.7596 0.0000 0.0000", "2.3798 -4.1219 0.0000", "-2.3798 1.3740 4.3321"], "supercell_matrix": [[-2, -3, -1], [0, 2, -1], [3, 0, -1]], "nearest_image_Å": 12.7, "means_over_directions_in_r²SCAN": {"optical_permittivity": 3.1, "static_permittivity": 10.1, "mean_longitudinal_optical_phonon_meV": 108}, "masses_of_one_band_and_valley_in_HSE06": {"electron": {"density_of_states": 0.38, "harmonic_mean": 0.38}, "hole": {"density_of_states": 2.1, "harmonic_mean": 0.9}}}, "notes_on_the_results": {"notes_with_values_in_HSE06_unless_they_name_another_method": ["This Pt_i(-1) lies 0.62 eV above the lowest that was found at that charge, and so is metastable. The level between the two charges' lowest states is at 5.08 eV from the valence band's edge.", "Pt_i(-1) is never the lowest charge (a negative U), by at least 0.67 eV: 0 and -2 are equal at 5.76 eV from the valence band's edge.", "In HSE06, DD-r²SCAN and HISS the bound on the hole's barrier holds only on this straight line. Two parabolas with the mean relaxation energy would cross at under half that height, so a bent path may be far lower.", "In HSE06, DD-r²SCAN, HISS and r²SCAN an atom moves by over 0.6 Å, so one straight vibration describes the change only roughly."]}, "run_times": ["HSE06 relaxation and search for lower electronic states in our DFT code, 4 runs (191 atoms): 19 to 27 s each on one H100.", "HSE06 in our DFT code: both charges' relaxations, the points of both curves, and the searches for lower electronic states (191 atoms): 174 s on one H100.", "HSE06 relaxation of the perfect supercell, and band edges in the primitive cell, in our DFT code (190 atoms): 22 s on one H200.", "HSE06 electron–phonon couplings with the band edges in our DFT code (191 atoms): 120 s on one H100.", "DD-r²SCAN in our DFT code: both charges' relaxations, the points of both curves, and the searches for lower electronic states (191 atoms): 300 s on one H100.", "DD-r²SCAN relaxation of the perfect supercell, and band edges in the primitive cell, in our DFT code (190 atoms): 15 s on one H100.", "HISS in our DFT code: both charges' relaxations, the points of both curves, and the searches for lower electronic states (191 atoms): 229 s on one H100.", "HISS relaxation of the perfect supercell, and band edges in the primitive cell, in our DFT code (190 atoms): 28 s on one H200.", "r²SCAN in our DFT code: both charges' relaxations, the points of both curves, and the searches for lower electronic states (191 atoms): 816 s on 32 vCPUs (AMD EPYC 9755).", "r²SCAN relaxation of the perfect supercell, and band edges in the primitive cell, in our DFT code (190 atoms): 20 s on 32 vCPUs (Intel Xeon)."]}